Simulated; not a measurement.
{"reaction": "ZrCl(OH)3 → ZrCl(OH)2 + OH", "what": "Loss of OH from chlorotrihydroxozirconium as a radical, in the gas", "ligands": {"OH": "hydroxo"}, "about": "Each species is calculated as one uncharged molecule in vacuum, in its lowest form found, whatever its form in a real solid, liquid or vapour. Molecules are chosen to fill series, and some have never been made.", "series": ["Loss of OH from MCl(OH)3 as a radical, in the gas", "Loss of X from ZrClX3 as a radical, in the gas", "Loss of OH from Zr(OH)3Z as a radical, in the gas", "Loss of OH from Zr(OH)ₙCl₄₋ₙ as a radical, in the gas"], "method": {"program": "The DFT code, in Gaussian basis sets, with all electrons and scalar relativity (X2C).", "structures": "Shapes, conformers and spins were searched with the learned potential OrbMol-v2. The lowest few of each spin were then relaxed in PBE0-D3(BJ), which also gave the harmonic vibrations. That used x2c-TZVPPall on C and H, and the energies' basis on other atoms.", "energies": "Single points on those structures, each with a search for lower electronic states, in x2c-TZVPPall (quadruple zeta from K on) with added diffuse functions, and with no counterpoise correction. Open shells are unrestricted, and so is a singlet where that lowers it. Each species has the spin that is lowest in ωB97M-V, which is the main method. ωB97M(2) is a double hybrid. Its second-order term can fail badly for a partly filled d shell, above all in the first row.", "CCSD(T)": "On restricted Hartree–Fock orbitals, in x2c-TZVPPall, plus MP2's change on going to x2c-QZVPPall with added diffuse functions. Hf to Hg instead have cc-pwCVTZ-PP and cc-pwCVQZ-PP, with core potentials. The valence is correlated, with any shells just under it, and the rest is frozen. It isn't extrapolated to a complete basis.", "thermal_terms": "An ideal gas at 1 bar, of rigid rotors with PBE0-D3(BJ)'s unscaled harmonic vibrations. The entropy of modes under about 100 cm⁻¹ is damped by Grimme's formula. Only one conformer counts, so entropies and free energies of floppy molecules are rough. All the methods share these terms, and the spin–orbit shift.", "charges_and_bond_orders": "Intrinsic charges and spin populations come from the DFT code's own form of intrinsic atomic orbitals, and bond orders are Wiberg–Mayer indices in similar orbitals.", "spin_orbit_coupling": "Its shift is that of self-consistent two-component PBE0, in a triple-zeta basis with spin–orbit core potentials on heavy atoms. A light degenerate radical has its first-order lowering instead, and a free F, Cl or Br atom has its hydride's shift plus that lowering (an atom's from the DFT code's built-in PBE atom)."}, "check_against_measurements": "This reaction counts as unchecked, as the check had too few cases like it. On 30 measured transition metals' bond enthalpies (nearly all to F, Cl or methyl, and none of them to Zr or Hf), ωB97M-V is off by a mean of 18 kJ/mol (4.8%), and passes the marks that were set beforehand.", "check_of_the_search": "Of 139 random reactions that were searched again, with 2.5 times the effort and other random starts, 0 of 263 species and 2 of 32 saddles came out over 4 kJ/mol lower. The largest fall in a barrier was 41 kJ/mol (13%). The reaction enthalpies moved by a mean of 0.1 kJ/mol (0.04%). That leaves out 1 whose repeat hadn't ended.", "products_less_reactants": {"enthalpy_at_298_K_kJ_per_mol": {"ωB97M-V": 521.6, "PBE0-D3(BJ)": 508.2, "r²SCAN-D4": 511.0, "ωB97M(2)": 521.4, "CCSD(T)": 520.5}, "agreement": "The 5 values agree on its sign. They span 13 kJ/mol, or 3% of ωB97M-V's.", "its_parts_kJ_per_mol": {"ωB97M-V electronic energy": 529.4, "spin–orbit shift": -0.9, "PBE0-D3(BJ) zero-point energy": -9.5, "heating to 298 K": 2.7}, "PBE0-D3(BJ)_entropy_at_298_K_J_per_mol_K": 142, "ωB97M-V_Gibbs_energy_at_1_bar_kJ_per_mol": {"298 K": 479, "500 K": 451, "700 K": 425}, "D3(BJ)_dispersion's_part_of_PBE0's_value_kJ_per_mol": 4.3}, "the_broken_bond_in_PBE0-D3(BJ)": {"ligand": "OH", "distances_Å": {"Zr–O": 1.913}, "bond_order": 1.03, "relaxed_force_constant_N_per_m": 323, "ligand's_intrinsic_charge_e": -0.39, "ligand's_Bader_charge_e": -0.65, "electronic_energy_to_part_the_unrelaxed_fragments_kJ_per_mol": 547, "their_relaxation_afterwards_kJ_per_mol": {"the rest": -31, "the ligand": -1}}, "ceilings_on_the_rate": {"method": "A rough ceiling, as no path was searched: the equilibrium constant, times the rate at which the two products would rejoin if every collision of hard spheres 5 Å across did so, and at most kT/h. A barrier to rejoining, a change of spin or the need to line up makes the real rate lower, perhaps by powers of ten. It's the forward rate alone, in the high-pressure limit, so a small molecule at a reactor's pressure can be far slower, and a surface far faster. The rates aren't checked against measurements, and an error of 10 kJ/mol changes one 8-fold at 300 °C. The methods share their entropies, whose error can be tenfold too, and isn't in the spread.", "200 °C": {"log10_of_the_rate_per_s": {"ωB97M-V": -40.3, "PBE0-D3(BJ)": -38.8, "r²SCAN-D4": -39.1, "ωB97M(2)": -40.2, "CCSD(T)": -40.1}, "spread_across_methods_in_powers_of_ten": 1.5, "in_ωB97M-V": {"set_by": "the products' parting", "ΔH_kJ_per_mol": 520, "log10_of_the_prefactor_of_exp(−ΔH/RT)_per_s": 17.2}}, "300 °C": {"log10_of_the_rate_per_s": {"ωB97M-V": -30.3, "PBE0-D3(BJ)": -29.1, "r²SCAN-D4": -29.3, "ωB97M(2)": -30.3, "CCSD(T)": -30.2}, "spread_across_methods_in_powers_of_ten": 1.2, "in_ωB97M-V": {"set_by": "the products' parting", "ΔH_kJ_per_mol": 519, "log10_of_the_prefactor_of_exp(−ΔH/RT)_per_s": 17.0}}, "400 °C": {"log10_of_the_rate_per_s": {"ωB97M-V": -23.3, "PBE0-D3(BJ)": -22.3, "r²SCAN-D4": -22.5, "ωB97M(2)": -23.3, "CCSD(T)": -23.2}, "spread_across_methods_in_powers_of_ten": 1.0, "in_ωB97M-V": {"set_by": "the products' parting", "ΔH_kJ_per_mol": 518, "log10_of_the_prefactor_of_exp(−ΔH/RT)_per_s": 16.9}}}, "species": [{"species": "ZrCl(OH)3", "name": "chlorotrihydroxozirconium", "formula": "H3ClO3Zr", "spin": "singlet", "starts_relaxed": {"by the learned potential": 32, "by DFT, until clearly higher": 3}, "in_PBE0-D3(BJ)": {"bonds_to_the_centre": [{"ligand": "Cl", "count": 1, "distances_Å": {"Zr–Cl": 2.382}, "bond_order": 0.88, "relaxed_force_constant_N_per_m": 207, "ligand's_intrinsic_charge_e": -0.45}, {"ligand": "OH", "count": 3, "distances_Å": {"Zr–O": 1.912}, "bond_order": 1.03, "relaxed_force_constant_N_per_m": 323, "ligand's_intrinsic_charge_e": -0.39}], "angles_degrees": {"Cl–Zr–O": [109], "O–Zr–O": [110]}, "centre's_charge_e": {"intrinsic": 1.61, "Bader": 2.63}, "dipole_moment_D": 3.71, "highest_filled_level_eV": -8.63, "orbital_gap_eV": 8.05, "zero_point_energy_kJ_per_mol": 99.6, "entropy_at_298_K_J_per_mol_K": 399, "strongest_harmonic_infrared_bands_[cm⁻¹,km/mol]": [[214, 174], [253, 260], [277, 230], [708, 436], [4005, 730]], "atoms_Å": "Zr 0.000 0.000 0.000; Cl 0.827 -1.803 -1.319; O 1.473 0.896 0.828; H 2.049 1.186 1.527; O -0.950 1.217 -1.129; H -1.131 2.023 -1.601; O -1.174 -0.695 1.340; H -1.989 -0.865 1.801"}}, {"species": "ZrCl(OH)2", "name": "chlorodihydroxozirconium", "formula": "H2ClO2Zr", "spin": "doublet", "⟨S²⟩_in_ωB97M-V": 0.751, "starts_relaxed": {"by the learned potential": 32, "by DFT, until clearly higher": 5}, "in_PBE0-D3(BJ)": {"bonds_to_the_centre": [{"ligand": "Cl", "count": 1, "distances_Å": {"Zr–Cl": 2.373}, "bond_order": 0.9, "relaxed_force_constant_N_per_m": 205, "ligand's_intrinsic_charge_e": -0.46}, {"ligand": "OH", "count": 2, "distances_Å": {"Zr–O": 1.906}, "bond_order": 1.06, "relaxed_force_constant_N_per_m": 403, "ligand's_intrinsic_charge_e": -0.38}], "angles_degrees": {"Cl–Zr–O": [120], "O–Zr–O": [120]}, "centre's_charge_e": {"intrinsic": 1.21, "Bader": 2.05}, "centre's_intrinsic_spin_population": 1.04, "dipole_moment_D": 3.37, "highest_filled_level_eV": -5.12, "orbital_gap_eV": 3.49, "zero_point_energy_kJ_per_mol": 67.6, "entropy_at_298_K_J_per_mol_K": 358, "strongest_harmonic_infrared_bands_[cm⁻¹,km/mol]": [[157, 88], [276, 202], [368, 178], [713, 336], [4005, 500]], "atoms_Å": "Zr 0.000 0.000 0.000; Cl -2.238 -0.207 -0.761; O 0.440 -0.445 1.800; H 0.736 -0.645 2.682; O 1.366 0.611 -1.180; H 2.097 0.908 -1.713"}}, {"species": "OH", "name": "hydroxyl radical", "formula": "HO", "smiles": "[OH]", "spin": "doublet", "⟨S²⟩_in_ωB97M-V": 0.753}], "run_times": ["search over shapes, conformers and spins, with the learned potential OrbMol-v2, 3 runs (2 to 8 atoms): 14 to 30 s each on 4 vCPUs (AMD EPYC, Intel Xeon).", "PBE0-D3(BJ) relaxations and vibrations, in the DFT code, 3 runs (2 to 8 atoms): 5 to 672 s each on 4 vCPUs (AMD EPYC).", "single points in four functionals, with PBE0's charges and bond orders, in the DFT code, 3 runs (2 to 8 atoms): 8 to 99 s each on 4 vCPUs (AMD EPYC).", "PBE0 single points without and with spin–orbit coupling, in the DFT code, 3 runs (2 to 8 atoms): 4 to 42 s each on 4 vCPUs (AMD EPYC).", "CCSD(T) in a triple-zeta basis, and MP2 in a quadruple-zeta one, in the DFT code (8 atoms): 47 s on 16 vCPUs (AMD EPYC).", "CCSD(T) in a triple-zeta basis, and MP2 in a quadruple-zeta one, in the DFT code (6 atoms): 120 s on 8 vCPUs (AMD EPYC).", "CCSD(T) in a triple-zeta basis, and MP2 in a quadruple-zeta one, in the DFT code (2 atoms): 3 s on 4 vCPUs (AMD EPYC).", "PBE0-D3(BJ) single points of the two unrelaxed fragments, in the DFT code (6 atoms): 11 s on 4 vCPUs (AMD EPYC)."]}